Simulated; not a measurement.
{"material": "amorphous Zn₅₆Sn₂₄Ga₂₀ oxide", "nominal_atomic_percent": {"Ga": 8.55, "O": 57.26, "Sn": 10.26, "Zn": 23.93}, "how_its_cells_were_made": "The learned potential PET-MAD-S 1.6 cooled 6 melts of about 98 atoms (starting temperature 3200 to 3600 K) at 69 to 230 K/ps, with its pressure corrected to DFT's, to 45% of their starting temperature, and then to 300 K in a few ps. VASP, in r²SCAN+rVV10 without spin, then relaxed each glass's atoms and volume at 0 K. Springs kept the hot anions from pairing. So fast a quench leaves more disorder than a real glass has, and the composition may really crystallise or unmix.", "cell": "Number 3 of 6. One cell's values scatter about the glass's.", "atoms_in_the_cell": {"Ga": 8, "O": 55, "Sn": 10, "Zn": 23}, "structure": {"method": "A learned potential's quench, last relaxed in r²SCAN+rVV10 by our DFT code.", "cubic_cell_side_angstrom": 10.588, "positions_angstrom": {"Ga": [[8.83, 7.31, 8.45], [7.18, 3.89, 1.11], [9.85, 1.28, 0.31], [4.46, 0.81, 3.45], [6.14, 9.09, 2.75], [2.55, 9.16, 8.71], [9.79, 5.57, 6.39], [1.18, 6.19, 3.55]], "O": [[1.06, 9.7, 7.68], [2.9, 4.99, 0.82], [9.24, 1.41, 4.21], [5.88, 0.35, 2.15], [9.38, 1.21, 9.15], [1.68, 2.67, 9.83], [7.79, 9.45, 3.71], [10.56, 4.09, 7.39], [7.59, 6.6, 4.21], [6.36, 9.12, 6.3], [2.66, 5.12, 3.77], [10.55, 6.82, 7.79], [5.7, 4.96, 0.62], [6.53, 0.22, 9.51], [5.17, 7.0, 2.78], [9.63, 8.89, 6.09], [7.09, 2.61, 10.45], [2.58, 7.46, 7.57], [8.15, 6.44, 6.95], [0.71, 2.97, 4.47], [4.59, 6.81, 5.85], [2.95, 1.13, 4.7], [0.32, 5.36, 10.18], [9.94, 8.14, 1.13], [2.67, 4.85, 8.67], [8.02, 5.46, 1.74], [0.31, 10.05, 3.3], [8.75, 9.01, 8.96], [7.38, 3.2, 2.8], [5.81, 1.69, 7.48], [8.44, 6.1, 9.77], [3.32, 10.58, 9.65], [3.05, 3.52, 6.36], [0.84, 1.65, 6.92], [1.95, 7.56, 2.56], [5.89, 4.41, 5.56], [8.58, 0.38, 1.3], [6.85, 8.45, 1.15], [1.69, 2.45, 2.01], [3.76, 9.96, 7.24], [2.12, 8.04, 10.11], [9.83, 3.16, 0.51], [4.69, 9.46, 3.94], [2.31, 8.95, 5.23], [8.5, 1.11, 6.76], [8.97, 4.25, 5.33], [4.25, 2.33, 0.03], [8.05, 3.65, 8.05], [3.17, 0.1, 2.13], [4.3, 2.79, 3.19], [0.79, 0.2, 0.48], [5.18, 4.7, 8.27], [6.06, 1.3, 4.54], [0.14, 5.3, 2.28], [0.38, 6.49, 5.19]], "Sn": [[1.69, 3.22, 7.87], [4.24, 4.27, 10.05], [2.68, 3.15, 4.29], [0.92, 8.06, 6.43], [7.55, 1.81, 8.6], [9.57, 6.28, 0.85], [2.58, 1.16, 0.52], [1.1, 3.99, 0.89], [4.42, 8.75, 5.79], [9.82, 2.51, 5.85]], "Zn": [[7.73, 9.58, 10.48], [9.19, 9.39, 2.33], [5.74, 6.12, 4.46], [6.92, 4.95, 7.18], [9.39, 4.22, 9.29], [7.57, 1.15, 3.04], [5.85, 1.23, 0.51], [2.23, 9.41, 3.32], [6.75, 0.39, 6.02], [9.49, 10.17, 4.75], [8.28, 4.89, 3.66], [3.51, 6.26, 2.24], [1.16, 8.83, 0.94], [3.78, 5.82, 7.25], [0.46, 1.41, 3.2], [9.79, 10.31, 7.91], [4.87, 0.32, 8.53], [7.79, 8.02, 5.46], [6.38, 6.63, 1.29], [2.16, 0.29, 6.24], [5.96, 3.19, 4.12], [1.55, 6.49, 9.13], [4.93, 3.22, 6.8]]}}, "density": {"method": "The volume that VASP's r²SCAN+rVV10 gave after the learned potential's quench.", "known_error": "It was 4% from the measured density (root mean square) in 45 oxide glasses and dense films.", "g_per_cm3": 5.78}, "thermal_conductivity": {"method": "Calculated by the harmonic theory of Allen and Feldman, in r²SCAN+rVV10 without spin, by our plane-wave PAW DFT code. That relaxed the cell's atoms again at its volume, to 0.003 eV/Å, and found its force constants by perturbation theory, at 500 eV and Γ. They were interpolated to 4×4×4 wavevectors, with the long-ranged forces of the Born charges. A mode's diffusivity sums its couplings to the others by the heat flux, and we gave that sum's delta function a Gaussian's standard deviation of 1 meV, which is four spacings of the lower half of the modes. The modes have Bose–Einstein statistics, and the structure is frozen at every temperature. Anharmonicity, the long free paths of sound waves, any electrons' heat and a film's interfaces are left out.", "known_error": "It usually reads low, and it failed its check on films. For about 55 bulk oxide glasses at room temperature, it gave a median 0.8 of the measured value, and 0.65 to 1.1 for eight in ten. About a quarter of those were measured as diffusivities, which we multiplied by our own heat capacities. For 19 oxide and nitride films the median was 0.8 too, but that range was 0.5 to 1.6, and it predicted the changes between one laboratory's films no better than assuming none. In–Zn and In–Ga–Zn oxides read 0.45 to 0.75, and no oxide of Hf or Zr could be checked. Other temperatures are nearly unchecked, and the cold values can be much lower still, as Si₃N₄'s was at 100 K.", "at_300_k_w_per_m_k": 0.811, "along_x_y_and_z_at_300_k_w_per_m_k": [0.785, 0.871, 0.776], "by_temperature_w_per_m_k": {"100 K": 0.465, "150 K": 0.608, "200 K": 0.703, "250 K": 0.767, "300 K": 0.811, "400 K": 0.864, "500 K": 0.893, "600 K": 0.91}}, "dielectric_response": {"method": "Perturbation theory in r²SCAN+rVV10 by our DFT code, on a shifted 2×2×2 mesh, with the ions' part from the harmonic modes at Γ. One soft mode can dominate that part in a cell.", "known_error": "These weren't themselves checked against measurements. In 356 oxide cells both constants were a median 2% above those of a method in VASP, whose static constant erred by about 25% against measured oxides. That one was 1.6 to 1.8 times too high for five of nine films with much La or Zr, and only 0.4 to 0.6 of the four highest measured constants, those of Nb₂O₅, SrTa₂O₆, LaLuO₃ and a bismuth borate.", "electronic_dielectric_constant": 4.11, "static_dielectric_constant": 13.3, "mean_born_charges_e": {"Ga": 2.96, "O": -2.04, "Sn": 3.88, "Zn": 2.15}}, "notes_on_the_results": {"remarks": ["1 of the 6 melts showed Bragg peaks at first, and ended amorphous only when cooled again, faster."]}, "run_times": ["r²SCAN+rVV10 relaxation, perturbation theory with a field and Allen–Feldman sums in our DFT code (96 atoms): 586 s on 16 vCPUs (AMD EPYC)."]}